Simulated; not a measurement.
{"formula": "La2MgCrO6", "space_group": "P-1", "property": "Bader charges", "method": {"name": "r²SCAN+U (U = 1 eV on Cr), with Bader's analysis of the density", "program": "our DFT code", "known_error": "In our tests on over 100 crystals, our DFT code's and VASP's mean charges of an element differed by 0.01 e in the median, and by about 0.3 e at most, in perchlorates, where our DFT code's match a calculation with all the electrons."}, "notes": ["A Bader charge is not an oxidation state: in a salt it's usually smaller, and in an alloy it also counts how the atoms share the space.", "Our own script averages the atoms' charges, and gives any maximum of the density on a bond between two like atoms of a non-metal or metalloid to those atoms.", "The remaining notes are on the crystal's structure and ground state.", "r²SCAN+U can choose the wrong magnetic order, or give one to a crystal that really has none.", "With a U, an order of the d orbitals can distort a crystal far more than it really does."], "values": {"mean_charges_e": {"La": 2.15, "Mg": 1.75, "Cr": 2.08, "O": -1.35}, "mean_basin_volumes_Å3": {"La": 17.4, "Mg": 4.3, "Cr": 6.5, "O": 12.0}}, "structure": {"cell": {"a": 5.44, "b": 5.469, "c": 5.502, "alpha": 60.39, "beta": 60.67, "gamma": 89.81}, "sites": [["La", "2i", 0.2437, 0.743, 0.5056], ["Mg", "1a", 0, 0, 0], ["Cr", "1e", 0.5, 0.5, 0], ["O", "2i", 0.2147, 0.2995, 0.0047], ["O", "2i", 0.2215, 0.2982, 0.4896], ["O", "2i", 0.334, 0.8133, 0.9313]], "relaxed_in": "r²SCAN+U (U = 1 eV on Cr)", "starting_structure": "a calculated one from the Materials Project"}, "ground_state": {"method": "r²SCAN+U", "program": "our DFT code", "energy_above_hull_meV_per_atom": 0, "magnetic_order": "antiferromagnetic"}, "notes_on_the_results": {"notes": ["The remaining notes are on the crystal's structure and ground state.", "The crystal's relaxation began in space group R-3 with 10 atoms in the primitive cell, and didn't keep that symmetry.", "In our tests on oxides of tetravalent or pentavalent Cr, so narrow a gap in r²SCAN with a U was typically a quarter of HSE06's. So it may be several times too narrow, though the only one that we could set against measurement was too wide."]}, "run_times": {"this_property": ["Our DFT code, r²SCAN+U single point with Bader charges (20 atoms, 196 k-points, spin-polarised): 44 s on 16 vCPUs (AMD EPYC)."]}}